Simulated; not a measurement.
{"formula": "CaBe2N2", "space_group": "I4/mcm", "property": "relaxed structure and formation energy", "method": {"name": "r²SCAN", "program": "our DFT code", "known_error": "On compounds other than oxides and halides in our tests, it missed measured formation enthalpies by 0.06 eV per atom and volumes by 1.6% on average. Its competing phases and elements may have used one too. Put on one zero, their energies agreed within 0.13 meV per atom in nine of ten, but about one magnetic run in fifty ended in another state."}, "notes": ["A learned potential took the relaxation's first steps, and DFT finished it. No distortion of lower symmetry was looked for, except any that an order of spins or orbitals brings, so the crystal may be unstable against one.", "The hull is built from a list of measured and predicted phases of these elements, in the same method. Most of those were relaxed by a learned potential and then loosely by DFT, which in a few left the potential's cell as it was.", "The formation energy is relative to fcc Ca, hcp Be and N₂ molecules.", "The gap in r²SCAN is typically 20 to 30% too narrow, by our tests."], "structure": {"cell": {"a": 5.534, "c": 6.843}, "sites": [["Ca", "4a", 0, 0, 0.25], ["Be", "8h", 0.1259, 0.6259, 0], ["N", "8h", 0.3305, 0.8305, 0]], "relaxed_in": "r²SCAN", "before_relaxation": {"source": "a measured one from the Crystallography Open Database", "space_group": "I4/mcm", "cell": {"a": 5.561, "c": 6.88}, "sites": [["Ca", "4a", 0, 0, 0.25], ["Be", "8h", 0.1206, 0.6206, 0], ["N", "8h", 0.3312, 0.8312, 0]]}}, "values": {"formation_energy_eV_per_atom": -1.274, "energy_above_hull_meV_per_atom": 0, "cohesive_energy_eV_per_atom": 5.13, "band_gap_eV": 2.91, "gap_is_direct": false, "least_direct_gap_eV": 3.02, "density_g_per_cm3": 2.73, "volume_Å3_per_atom": 10.48, "magnetic_order": "none", "dimensions_of_bonding": 3, "is_polar": false, "nearest_neighbours_Å": {"Be–N": 1.6, "Ca–N": 2.67}, "neighbours": {"Ca": "8 N at 2.67 Å", "Be": "3 N (1 at 1.60 and 2 at 1.65 Å) [BeN₃ trigonal plane]", "N": "3 Be (1 at 1.60 and 2 at 1.65 Å) and 4 Ca at 2.67 Å"}, "shortest_distances_of_other_pairs_Å": {"Be–Be": 1.97, "Ca–Be": 2.77, "Ca–Ca": 3.42}, "lowest_mixture_of_other_formulas": [{"formula": "Be3N2", "space_group": "Ia-3", "share_of_atoms": 0.5, "formation_energy_eV_per_atom": -1.219, "structure_is_from": "the Materials Project"}, {"formula": "Ca2BeN2", "space_group": "I4/mmm", "share_of_atoms": 0.5, "formation_energy_eV_per_atom": -1.145, "structure_is_by_analogy": true}], "energy_above_that_mixture_meV_per_atom": -92}, "measured": ["Measured at an unlisted temperature: a = 5.561 Å and c = 6.880 Å (Angew. Chem. Int. ed. 43, 1088, 2004; COD 1535033). The relaxed volume is 1.5% smaller. In the measured cell, the relaxed fractional coordinates put every atom within 0.05 Å of its measured place. One Be atom's nearest Be in the measured crystal lies at 1.90 Å, and in the relaxed one those two lie 1.97 Å apart. Either the calculation or the measurement may be at fault, since published coordinates are often much less sure than the cell.", "Measured: volume 10.64 Å³/atom (diffraction)."], "repeats": [{"of": "relaxation and ground state", "report": ["VASP relaxed CaBe₂N₂ again in r²SCAN, from our DFT code's structure but with its own starting spins, with VASP's own PAW files and energies of the elements. Our DFT code's values are in brackets.", "It has space group I4/mcm, with a = 5.533 Å (5.534 Å), c = 6.841 Å (6.843 Å), and no atom shifted by more than 0.002 Å within the cell.", "Formation energy: −1.275 eV per atom (−1.274).", "Volume: 10.47 Å³ per atom (10.48).", "Gap: 2.93 eV (2.91)."], "run_times": {"this_calculation": ["The learned potential PET-OMat, finite-difference Hessian to precondition DFT's relaxation (10 atoms): 8 s on 4 vCPUs (AMD EPYC)."]}}], "notes_on_the_results": {"notes": ["Learned potentials relaxed some other structures of this formula and put them higher, and DFT didn't calculate them. The nearest is in space group P-3m1, and is estimated to lie about 95 meV per atom higher.", "The relaxed crystal is itself among the listed phases, one from the Materials Project, and the Materials Project or the COD lists a sample in its space group.", "No moments survive from a start with parallel spins.", "The band gap is indirect, from the zone-boundary point k = (0, 0, 1) to a point near k = (0, 0, 0.56). The least direct gap lies at a point near k = (0, 0, 0.58). Here k is in the reciprocal axes of the conventional cell."]}, "run_times": {"relaxation_and_ground_state": ["Our DFT code, r²SCAN single point, 2 runs (10 atoms): 5 s (5×5×5 k-mesh, spin-polarised) and 7 s (7×7×7 k-mesh) on 4 vCPUs (Intel Xeon).", "Our DFT code, r²SCAN relaxation (10 atoms, 5×5×5 k-mesh, 5 steps): 6 s on 4 vCPUs (Intel Xeon 6975P-C).", "Our DFT code, r²SCAN single point with band energies, 3 runs (10 atoms, 5×5×5 k-mesh): from 6 s (bands at 15 k-points) to 17 s (bands at 61 k-points) on 4 vCPUs, summing to 33 s.", "Together these used 3.4 vCPU-minutes."]}}